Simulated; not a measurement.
{"formula": "Ni2RhSi2", "space_group": "C2/m", "property": "orbital make-up of the electronic states", "method": {"name": "r²SCAN, with Löwdin's projections of the states", "program": "our DFT code", "known_error": "In our tests on 61 crystals, our DFT code and VASP agreed within 0.05 eV on a centre and 1 point on a share nine times in ten, but another choice of orbitals often changes a share by 10 to 60% of itself, and typically moves a centre by 0.1 eV, or by 0.3 for an early metal's d and 0.7 for a metal's p."}, "notes": ["Our DFT code projects the states on free atoms' orbitals, made orthogonal by Löwdin's method, and our own script averages over energy, so counts and shares are approximate.", "A shell's centre is the mean energy of the middle 80% of its filled states, over all its element's atoms, and its marks are the means around their 10% and 90% points. Its count includes its share of the bonds, so a formally empty shell has one too.", "Energies are from the Fermi level, and states are counted down to −12 eV, or −17 for Si 3p. A shell may have gaps between its marks, so its centre is a mean and needn't be a level. Weight in a distant band can pull a mark far out, and the centre too.", "Densities of states are of both spins, and are converged to about 5%, except beside narrow peaks and in dips. Those at the Fermi level are averaged over about 0.1 eV, so beside a steep edge they take in its tail.", "The rest of the states lies in shells that aren't named, such as most elements' outer s, or in no orbital, as between the atoms. Most metals' empty p shells aren't projected on, so their neighbours' counts and shares take in part of that weight."], "structure": {"cell": {"a": 12.027, "b": 2.977, "c": 8.176, "beta": 125.04}, "sites": [["Ni", "4i", 0.0341, 0, 0.1857], ["Ni", "4i", 0.2465, 0, 0.6129], ["Rh", "4i", 0.336, 0, 0.1993], ["Si", "4i", 0.3696, 0, 0.9415], ["Si", "4i", 0.4235, 0, 0.5576]], "relaxed_in": "r²SCAN", "starting_structure": "a calculated one from the Alexandria database"}, "values": {"filled_shells": {"Ni 3d": {"electrons_per_atom": 8.9, "centre_eV": -2.5, "lower_mark_eV": -4.5, "upper_mark_eV": -1.1}, "Rh 4d": {"electrons_per_atom": 8.4, "centre_eV": -3.12, "lower_mark_eV": -5.8, "upper_mark_eV": -1.0}, "Si 3p": {"electrons_per_atom": 2.9, "centre_eV": -4.89, "lower_mark_eV": -8.4, "upper_mark_eV": -1.7}}, "states_at_the_fermi_level_per_eV_per_atom": 0.39, "mean_states_per_eV_per_atom_in_ranges_from_the_fermi_level": {"−1.5 to 0 eV": 0.86, "−0.3 to 0 eV": 0.45, "0 to 0.3 eV": 0.23, "0 to 1.5 eV": 0.3}, "shares_at_the_fermi_level_percent": {"Ni 3d": 36, "Rh 4d": 31, "Si 3p": 21, "the rest": 12}, "states_at_the_fermi_level_per_eV_per_atom_of_its_element": {"Ni 3d": 0.35, "Rh 4d": 0.61, "Si 3p": 0.21}}, "ground_state": {"method": "r²SCAN", "program": "our DFT code", "energy_above_hull_meV_per_atom": 96, "magnetic_order": "none"}, "notes_on_the_results": {"notes": ["Within 1.5 eV of the Fermi level the density of states, per eV and atom and averaged over about 0.1 eV, is highest (1.81) at −1.30 eV. Within 1.5 eV of the Fermi level it is lowest (0.20) at +0.25 eV."]}, "run_times": {"this_property": ["Our DFT code, r²SCAN single point with density of states (10 atoms, 13×13×13 k-mesh, 23×23×23 k-mesh for the density of states): 2.6 min on 16 vCPUs (AMD EPYC)."]}}